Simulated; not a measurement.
{"formula": "CaRh2", "space_group": "P6_3/mmc", "property": "electric field gradients and quadrupole couplings", "method": {"name": "r²SCAN", "program": "dft", "known_error": "In our tests on 74 crystals, 83 quadrupole couplings of various elements lay typically 10% from the measured ones, and within 25% four times in five, though small ones can be far off."}, "notes": ["The gradients are for atoms at rest. Vzz is the tensor's principal value of largest size. A coupling is the size of eQVzz/h, for the isotope's tabulated quadrupole moment Q (Stone, IAEA, INDC(NDS)-0833, 2021). A site's number counts its element's sites in the structure's order."], "caution": "Some of these results are doubtful; see the notes after them.", "values": {"sites": {"Ca": {"Vzz_1e21_V_per_m2": 0.24, "asymmetry": 0.0, "Vzz_axis": "along c (towards a neighbouring Ca)", "isotope": "43Ca", "quadrupole_coupling_size_MHz": 0.234, "highest_NQR_line_MHz": 0.05}, "Rh1": {"Vzz_1e21_V_per_m2": -2.33, "asymmetry": 0.0}, "Rh2": {"Vzz_1e21_V_per_m2": 2.44, "asymmetry": 0.77}}}, "structure": {"cell": {"a": 5.286, "c": 8.705}, "sites": [["Ca", "4f", "1/3", "2/3", 0.0682], ["Rh", "2a", 0, 0, 0], ["Rh", "6h", 0.8306, 0.6612, 0.25]], "relaxed_in": "r²SCAN", "starting_structure": "a guess, made by putting other elements into another crystal's structure, and relaxing or resizing it with learned potentials"}, "ground_state": {"method": "r²SCAN", "program": "dft", "energy_above_hull_meV_per_atom": 0, "magnetic_order": "none"}, "notes_on_the_results": {"notes": ["At Rh1 and Rh2, a coarser mesh of k-points may change the gradient by up to a quarter, or by 0.04 × 10²¹ V/m² where it is small."]}, "run_times": {"this_property": ["r²SCAN single point with electric field gradients (12 atoms, 1,152 k-points): 17 s on 16 vCPUs (Intel Xeon).", "r²SCAN single point with electric field gradients (12 atoms, 600 k-points): 35 s on 4 vCPUs (Intel Xeon).", "Together these used 6.9 vCPU-minutes."]}}